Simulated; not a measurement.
{"formula": "Tl2MnSnSe4", "space_group": "I-42m", "property": "band gap", "method": {"name": "HSE06, without phonons or spin–orbit coupling, but for the values that name the coupling", "program": "dft", "known_error": "In our tests on 44 magnetic insulators of 3d metals, HSE06 missed the measured gap, mostly an edge of absorption, by 0.7 eV on average, and was usually too wide."}, "notes": ["Whether the gap is direct is judged in the zone of the magnetic cell, which is twice as large as the crystal's primitive cell and folds its bands.", "That is with the moments along c, and is only an estimate, since a magnet's band edges may be other states in the two methods.", "The remaining notes are on the crystal's structure and ground state.", "r²SCAN+rVV10 can choose the wrong magnetic order, or give one to a crystal that really has none."], "caution": "The crystal's structure or ground state is in some doubt; see the notes after the results.", "structure": {"cell": {"a": 8.057, "c": 6.711}, "sites": [["Tl", "4c", 0, 0.5, 0], ["Mn", "2a", 0, 0, 0], ["Sn", "2b", 0, 0, 0.5], ["Se", "8i", 0.1702, 0.1702, 0.253]], "relaxed_in": "r²SCAN+rVV10", "starting_structure": "a calculated one, made by putting other elements into a structure from the Materials Project or the Crystallography Open Database and relaxing it with the learned potential PET-OMat"}, "values": {"band_gap_eV": 1.04, "gap_type": "direct", "least_direct_gap_eV": 1.04, "band_gap_with_spin_orbit_eV": 0.84}, "ground_state": {"method": "r²SCAN+rVV10", "program": "dft", "energy_above_hull_meV_per_atom": 0, "band_gap_eV": 0.85, "band_gap_with_spin_orbit_eV": 0.64, "magnetic_order": "antiferromagnetic"}, "notes_on_the_results": {"notes": ["The gap with spin–orbit coupling is HSE06's, less the 0.20 eV that the coupling takes from the gap in r²SCAN+rVV10 on this structure.", "The remaining notes are on the crystal's structure and ground state.", "In its magnetic order, a distortion shifts atoms by up to 0.01 Å, which is averaged out in the structure that is given."]}, "run_times": {"this_property": ["HSE06 single point with band energies (16 atoms, 18 k-points, bands at 6 k-points, spin-polarised): 72 s on 16 vCPUs (AMD EPYC).", "PBEsol+U single point (16 atoms, 9 k-points, spin-polarised): 10 s on 4 vCPUs (AMD EPYC).", "HSE06 single point (16 atoms, 18 k-points, spin-polarised): 33 s on 16 vCPUs (AMD EPYC).", "Together these used 29 vCPU-minutes."]}}